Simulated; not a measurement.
{"material": "amorphous SiO₂/largely crystalline HfO₂ with an oxide layer of 50% Dy and 50% Y", "family": "dipole layers between amorphous silica and largely crystalline hafnia", "design": {"dopant": "Dy", "codopant": "Y", "share": 50}, "added_cations_1e14_per_cm2": {"Dy": 3.63, "Y": 3.63}, "method": "Learned potentials made this structure. NEP89 quenched the two films, and PET-MAD relaxed them, and then, with every mass set to 25 u, melted the middle of the stack at 5000 K, held it at 3200 K for 4.5 ps, cooled it to 1400 K in 9 ps and then to 100 K, and relaxed it. r²SCAN in our DFT code at 500 eV (PAW, Γ point, dipole correction) then relaxed it for up to 12 steps, towards 0.12 eV/Å. Atoms tagged 0 stayed where the potentials put them, and those tagged 2 moved as one body. The undoped stacks' and crystalline oxides' values were calculated beforehand in our DFT code, with the same PAW files. A threshold shift is the vacuum step of a blank, which is the same stack with a layer of HfO₂, less this stack's. The learned potential is poor for open 4f shells, so it melted Y in place of Dy, and only the DFT relaxation tells the two apart. There Dy is trivalent, with its 4f electrons held in the core, so their levels are left out of the gap.", "check_against_measurements": "This method missed its check: for six elements, differences between mean shifts were 0.32 V off, where 0.25 was allowed and predicting no change gives 0.44. That supports a large change's direction, and not its size. The other quantities are unchecked. Measured with Dy alone, in other stacks: about −0.25 V from a 1 nm cap, of which an unknown share reached the interface (Van Elshocht et al., Journal of Vacuum Science and Technology B 27, 209, 2009). Measured with Y alone, in other stacks: −0.14 V for 0.1 nm of its oxide, and −0.22 V for 0.7 nm (Zheng et al., IEEE Transactions on Electron Devices, 2022).", "limits": "There is no silicon channel, gate metal or fixed charge, and the layer was put at the interface by hand. The potentials have no explicit long-range electrostatics. PET-MAD's energies favour large dipoles more than r²SCAN's do, so it probably exaggerates differences between layers. The slab's free faces can set its gap. The melt's height is fixed by an assumed volume for each oxide, which the added thickness mostly repeats.", "note": "This is one small glass. Its step scatters from glass to glass by 0.6 to 1.2 V, depending on the layer, so only the mean of many is a prediction. A state's shares are as our DFT code divides it among the atoms, and another division would give other shares.", "caution": "Some of these results are doubtful; see the notes after them.", "zero_of_the_shifts": "The blank only adds HfO₂ to HfO₂, which should shift nothing, yet its vacuum step lies 0.26 ± 0.05 V from that of the stack with no layer, for an unknown cause. So the zero of these shifts is unsure by about that much, and those from the blank were mostly more negative than the measured ones.", "threshold_shift_of_all_cells_V": {"mean": -0.301, "standard_error": 0.07, "cells": 128, "mean_from_the_stack_with_no_layer": -0.036}, "r2SCAN": {"vacuum_step_hafnia_less_silica_eV": -2.2, "slab_gap_eV": 3.407, "highest_filled_state_shares": {"O": 0.95, "Si": 0.01, "Hf": 0.01, "Dy": 0.01, "Y": 0.01}, "lowest_empty_state_shares": {"O": 0.43, "Si": 0.0, "Hf": 0.57, "Dy": 0.0, "Y": 0.0}, "threshold_shift_V": 0.676, "largest_force_left_eV_per_angstrom": 0.11, "dopants": {"Dy": {"effective_coordination_number": 5.61, "oxygen_bond_angstrom": 2.253, "share_of_its_oxygens_on_Si": 0.2, "share_of_its_oxygens_on_Hf": 0.75}, "Y": {"effective_coordination_number": 5.15, "oxygen_bond_angstrom": 2.245, "share_of_its_oxygens_on_Si": 0.48, "share_of_its_oxygens_on_Hf": 0.62}}, "Si_O_Si_bridges": 40, "oxygens_on_one_Si": 16, "O_O_bonds": 0}, "structure_from_the_learned_potentials": {"cell_angstrom": [10.5, 10.5, 29.0], "elements": "O Si Si O O O Si O O O O Si O Si Si O Si Si O O O Si Si O O O O O O O O O Si O O O Si Si O O O Si O O O O Si O Si O Si O O O O Si O O Si Si O O Si Si O O Si O Si O O O Hf O O Hf O O Hf O O O Hf Hf Hf O O Hf O O Hf O O Hf O O O Hf O O O O O O Hf Hf O O O O O O O O O O O Hf Hf O O O O O O Hf Hf O O Hf O O Hf Hf Hf O O O O Hf O Hf Hf Hf O Dy O Dy Dy Dy O Y Y O Y O O O O Y O O O O", "tags": "11011110011110101111101110110111100101000000001100000110011111001001000012212211222112212211122211111112211121121222122111212212221122222111122111111111111111111111", "positions_angstrom": [[1.526, 2.622, 9.593], [1.959, 8.268, 9.305], [0.545, 3.571, 8.744], [7.799, 9.788, 13.157], [10.114, 4.298, 9.829], [5.661, 1.536, 13.55], [4.222, 9.997, 10.704], [4.433, 6.752, 5.157], [5.133, 9.379, 5.653], [1.609, 7.981, 12.959], [4.86, 5.508, 9.378], [9.577, 5.536, 10.652], [8.391, 5.224, 11.725], [8.955, 9.348, 6.794], [1.954, 5.107, 16.296], [5.259, 4.156, 5.213], [0.577, 7.524, 11.873], [9.027, 9.411, 12.197], [0.787, 8.262, 10.428], [4.068, 9.776, 12.287], [5.945, 4.234, 12.623], [8.358, 6.497, 8.047], [1.298, 0.365, 16.19], [6.668, 3.281, 15.101], [1.86, 0.65, 11.424], [4.256, 7.725, 7.595], [8.958, 6.576, 9.556], [9.271, 2.117, 14.98], [6.817, 6.023, 7.971], [1.66, 3.889, 15.253], [10.238, 10.392, 16.451], [0.733, 6.186, 16.149], [5.938, 0.32, 9.346], [9.848, 2.943, 7.77], [9.446, 10.3, 8.008], [0.365, 5.962, 11.543], [4.066, 5.213, 5.591], [0.906, 1.801, 10.894], [5.896, 3.523, 7.624], [5.955, 1.586, 5.698], [10.474, 4.151, 5.48], [6.244, 3.152, 6.078], [1.408, 8.662, 7.831], [2.59, 8.597, 5.59], [10.284, 9.016, 5.868], [8.441, 7.936, 7.368], [6.462, 2.877, 13.478], [9.984, 1.305, 10.214], [6.064, 0.06, 6.312], [7.864, 3.404, 5.891], [1.165, 8.214, 6.298], [2.559, 4.74, 5.144], [1.379, 4.453, 7.647], [7.449, 0.894, 9.379], [10.178, 10.257, 13.024], [1.242, 4.994, 6.095], [0.971, 6.608, 6.126], [2.546, 6.736, 9.219], [7.224, 4.1, 11.573], [8.966, 0.289, 9.509], [4.688, 1.016, 10.18], [6.904, 4.07, 9.976], [9.262, 3.897, 6.555], [3.867, 6.323, 8.384], [3.091, 9.287, 9.801], [5.434, 0.229, 7.811], [4.122, 8.143, 5.996], [8.821, 9.591, 10.619], [6.134, 4.733, 8.685], [9.126, 5.378, 7.197], [7.634, 10.082, 6.154], [3.843, 5.244, 7.19], [5.476, 0.301, 19.603], [5.484, 7.688, 22.04], [5.483, 10.411, 21.846], [2.135, 5.529, 19.526], [8.983, 7.687, 22.038], [7.235, 5.201, 23.801], [0.336, 3.066, 14.086], [2.035, 0.984, 17.461], [8.986, 10.41, 21.847], [0.233, 2.76, 23.851], [8.984, 3.908, 23.428], [8.86, 5.43, 19.578], [8.947, 9.125, 19.981], [3.733, 5.202, 23.801], [8.982, 2.436, 22.038], [8.478, 3.846, 16.164], [3.733, 8.01, 23.853], [7.233, 2.76, 23.856], [8.63, 6.6, 14.469], [1.822, 4.448, 17.872], [6.875, 6.908, 13.944], [8.985, 9.157, 23.43], [0.234, 8.009, 23.853], [0.234, 10.452, 23.804], [9.347, 4.15, 18.035], [2.311, 8.647, 20.05], [5.855, 10.447, 17.674], [1.26, 1.165, 14.758], [7.095, 1.378, 20.236], [7.394, 6.555, 20.282], [4.01, 9.263, 19.213], [0.232, 5.202, 23.801], [1.984, 3.907, 23.428], [9.082, 0.117, 14.782], [5.203, 2.306, 18.272], [3.431, 5.712, 16.13], [7.233, 10.45, 23.803], [3.765, 1.222, 20.263], [5.526, 5.265, 18.543], [8.985, 5.161, 21.844], [3.412, 3.988, 19.93], [1.984, 10.41, 21.846], [5.484, 5.162, 21.845], [5.484, 2.436, 22.041], [7.245, 0.114, 15.578], [5.484, 3.908, 23.428], [7.233, 6.572, 22.328], [0.457, 9.211, 19.922], [7.76, 5.718, 16.119], [0.246, 6.01, 20.188], [1.984, 2.436, 22.038], [1.948, 7.427, 18.504], [3.734, 2.76, 23.854], [3.733, 1.321, 22.329], [5.913, 1.571, 16.411], [7.234, 8.009, 23.855], [1.983, 5.161, 21.845], [1.984, 9.157, 23.429], [8.808, 0.075, 18.716], [7.758, 2.766, 12.406], [0.233, 6.572, 22.327], [5.484, 9.158, 23.43], [0.232, 1.321, 22.328], [1.983, 7.688, 22.037], [3.734, 10.451, 23.804], [0.084, 2.009, 19.975], [1.94, 9.374, 15.882], [8.698, 2.145, 19.128], [4.447, 0.524, 15.588], [7.233, 1.322, 22.33], [3.733, 6.572, 22.327], [5.464, 3.762, 19.65], [6.845, 9.124, 19.723], [5.453, 6.364, 15.614], [7.776, 2.255, 17.303], [5.676, 9.86, 13.821], [7.551, 9.066, 17.26], [5.546, 7.296, 19.386], [7.614, 3.823, 19.879], [4.024, 9.266, 16.755], [2.046, 10.053, 13.247], [9.505, 7.842, 12.447], [2.138, 2.271, 19.167], [3.536, 6.83, 20.299], [0.596, 2.787, 12.17], [9.011, 8.338, 15.492], [5.706, 9.396, 10.16], [0.329, 8.031, 17.007], [4.694, 8.322, 14.984], [9.497, 4.613, 14.483], [5.811, 7.772, 17.3], [9.056, 7.685, 18.486]]}, "structure_after_r2SCAN": {"cell_angstrom": [10.5, 10.5, 29.0], "elements": "O Si Si O O O Si O O O O Si O Si Si O Si Si O O O Si Si O O O O O O O O O Si O O O Si Si O O O Si O O O O Si O Si O Si O O O O Si O O Si Si O O Si Si O O Si O Si O O O Hf O O Hf O O Hf O O O Hf Hf Hf O O Hf O O Hf O O Hf O O O Hf O O O O O O Hf Hf O O O O O O O O O O O Hf Hf O O O O O O Hf Hf O O Hf O O Hf Hf Hf O O O O Hf O Hf Hf Hf O Dy O Dy Dy Dy O Y Y O Y O O O O Y O O O O", "tags": "11011110011110101111101110110111100101000000001100000110011111001001000012212211222112212211122211111112211121121222122111212212221122222111122111111111111111111111", "positions_angstrom": [[1.527, 2.609, 9.561], [1.968, 8.29, 9.293], [0.545, 3.571, 8.744], [7.75, 9.89, 12.967], [10.123, 4.318, 9.827], [5.537, 1.561, 13.371], [4.147, 10.11, 10.626], [4.433, 6.752, 5.157], [5.133, 9.379, 5.653], [1.592, 8.039, 12.959], [4.861, 5.5, 9.38], [9.591, 5.566, 10.637], [8.38, 5.279, 11.708], [8.955, 9.348, 6.794], [1.768, 5.324, 16.03], [5.259, 4.156, 5.213], [0.584, 7.562, 11.867], [9.02, 9.448, 12.099], [0.807, 8.289, 10.426], [3.957, 9.833, 12.188], [5.858, 4.301, 12.448], [8.358, 6.497, 8.047], [1.113, 0.507, 16.027], [6.421, 3.376, 14.903], [1.837, 0.694, 11.409], [4.256, 7.725, 7.595], [8.974, 6.601, 9.548], [9.113, 2.247, 14.831], [6.817, 6.023, 7.971], [1.574, 4.128, 14.953], [10.057, 10.547, 16.286], [0.533, 6.384, 15.875], [5.924, 0.381, 9.338], [9.848, 2.943, 7.77], [9.446, 10.3, 8.008], [0.362, 5.997, 11.552], [4.066, 5.213, 5.591], [0.88, 1.821, 10.856], [5.896, 3.523, 7.624], [5.955, 1.586, 5.698], [10.474, 4.151, 5.48], [6.244, 3.152, 6.078], [1.408, 8.662, 7.831], [2.59, 8.597, 5.59], [10.284, 9.016, 5.868], [8.441, 7.936, 7.368], [6.294, 2.923, 13.296], [9.955, 1.327, 10.197], [6.064, 0.06, 6.312], [7.864, 3.404, 5.891], [1.165, 8.214, 6.298], [2.559, 4.74, 5.144], [1.379, 4.453, 7.647], [7.44, 0.938, 9.372], [10.137, 10.307, 12.955], [1.242, 4.994, 6.095], [0.971, 6.608, 6.126], [2.572, 6.764, 9.247], [7.214, 4.162, 11.507], [8.951, 0.318, 9.472], [4.655, 1.115, 10.111], [6.968, 4.077, 9.918], [9.262, 3.897, 6.555], [3.867, 6.323, 8.384], [3.066, 9.385, 9.69], [5.434, 0.229, 7.811], [4.122, 8.143, 5.996], [8.835, 9.572, 10.521], [6.134, 4.733, 8.685], [9.126, 5.378, 7.197], [7.634, 10.082, 6.154], [3.843, 5.244, 7.19], [5.22, 0.401, 19.292], [5.223, 7.81, 21.734], [5.222, 10.533, 21.541], [1.887, 5.669, 19.227], [8.722, 7.809, 21.733], [6.974, 5.324, 23.496], [0.205, 3.205, 13.939], [1.868, 1.041, 17.321], [8.725, 10.533, 21.542], [-0.028, 2.883, 23.546], [8.723, 4.031, 23.123], [8.601, 5.555, 19.269], [8.68, 9.221, 19.715], [3.472, 5.324, 23.496], [8.721, 2.559, 21.733], [8.235, 3.937, 15.926], [3.472, 8.132, 23.548], [6.972, 2.882, 23.551], [8.481, 6.731, 14.268], [1.579, 4.612, 17.574], [6.747, 7.154, 13.711], [8.724, 9.28, 23.124], [-0.027, 8.132, 23.547], [-0.026, 10.574, 23.498], [9.126, 4.221, 17.783], [2.064, 8.792, 19.767], [5.597, 10.531, 17.374], [1.129, 1.368, 14.647], [6.813, 1.507, 19.938], [7.141, 6.682, 19.992], [3.78, 9.367, 18.936], [-0.028, 5.324, 23.496], [1.723, 4.03, 23.122], [8.919, 0.257, 14.603], [4.933, 2.41, 17.943], [3.24, 5.952, 15.95], [6.972, 10.573, 23.498], [3.52, 1.35, 19.97], [5.324, 5.361, 18.252], [8.724, 5.284, 21.538], [3.184, 4.136, 19.64], [1.724, 10.532, 21.541], [5.223, 5.284, 21.54], [5.223, 2.559, 21.735], [7.052, 0.204, 15.339], [5.223, 4.03, 23.123], [6.972, 6.695, 22.022], [0.191, 9.291, 19.619], [7.524, 5.82, 15.861], [-0.012, 6.127, 19.885], [1.723, 2.558, 21.733], [1.72, 7.563, 18.232], [3.473, 2.883, 23.549], [3.472, 1.444, 22.024], [5.644, 1.634, 16.095], [6.973, 8.132, 23.55], [1.722, 5.284, 21.54], [1.723, 9.28, 23.124], [8.538, 0.172, 18.458], [7.671, 2.808, 12.34], [-0.028, 6.694, 22.022], [5.224, 9.28, 23.124], [-0.029, 1.444, 22.023], [1.722, 7.81, 21.731], [3.473, 10.574, 23.499], [-0.167, 2.096, 19.717], [1.725, 9.514, 15.664], [8.432, 2.251, 18.848], [4.19, 0.556, 15.278], [6.972, 1.444, 22.024], [3.472, 6.695, 22.022], [5.218, 3.846, 19.332], [6.584, 9.231, 19.428], [5.273, 6.468, 15.319], [7.502, 2.344, 17.062], [5.622, 9.829, 13.576], [7.318, 9.164, 17.004], [5.292, 7.39, 19.091], [7.36, 3.942, 19.598], [3.809, 9.302, 16.487], [2.042, 10.12, 13.258], [9.487, 7.884, 12.408], [1.893, 2.417, 18.935], [3.283, 6.967, 20.01], [0.523, 2.861, 12.067], [8.831, 8.469, 15.31], [5.666, 9.492, 10.195], [0.097, 8.196, 16.79], [4.485, 8.393, 14.71], [9.33, 4.73, 14.333], [5.601, 7.858, 17.016], [8.798, 7.775, 18.228]]}, "notes_on_the_results": {"known_limit": "Where our DFT code holds a lanthanide's 4f shell in the core, it uses pslibrary's PAW files with an added f projector. That projector was set by agreement with VASP, so a repeat in VASP isn't wholly independent. "}, "run_times": ["melt and quench of 2 cells with the learned potential PET-MAD, 64 runs (164 atoms): 2,441 to 5,552 s each on 4 vCPUs (AMD EPYC, Intel Xeon).", "r²SCAN relaxation in our DFT code, 128 runs (164 atoms): 108 to 2,228 s each on 16 vCPUs (AMD EPYC, Intel Xeon).", "HSE06 single point in our DFT code, 4 runs (164 atoms): 458 to 1,429 s each on 16 vCPUs (AMD EPYC, Intel Xeon)."]}